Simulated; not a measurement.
{"formula": "Hf2VPt9", "space_group": "P4/mmm", "property": "electric field gradients and quadrupole couplings", "method": {"name": "r²SCAN", "program": "dft", "known_error": "These runs use the DFT code's usual PAW data, as the ground state did."}, "notes": ["The gradients are for atoms at rest. Vzz is the tensor's principal value of largest size. A coupling is the size of eQVzz/h, for the isotope's tabulated quadrupole moment Q (Stone, IAEA, INDC(NDS)-0833, 2021). A site's number counts its element's sites in the structure's order.", "Spin–orbit coupling is left out, which can move the gradients at and beside Hf and Pt. In our tests it moved some heavy elements' by next to nothing, and Bi's in Bi₂Se₃ by over half.", "The gradients are those of the magnetic state, whose order, uneven filling of the orbitals or slight distortion can give a site a gradient or an asymmetry that the structure's symmetry forbids. Where it makes a site's atoms differ, the largest is given. An NQR line leaves out the hyperfine field of that order, which would split it.", "The remaining notes are on the crystal's structure and ground state.", "r²SCAN can give a metal moments that are too large, or that the real one lacks, and can choose the wrong order."], "caution": "Some of these results are doubtful; see the notes after them.", "structure": {"cell": {"a": 3.977, "c": 11.913}, "sites": [["Hf", "2g", 0, 0, 0.3294], ["V", "1a", 0, 0, 0], ["Pt", "1c", 0.5, 0.5, 0], ["Pt", "2e", 0, 0.5, 0.5], ["Pt", "2h", 0.5, 0.5, 0.3316], ["Pt", "4i", 0, 0.5, 0.1625]], "relaxed_in": "r²SCAN", "starting_structure": "a calculated one from the Alexandria database"}, "values": {"sites": {"Hf": {"Vzz_1e21_V_per_m2": null}, "V": {"Vzz_1e21_V_per_m2": 0.76, "asymmetry": 0.0, "isotope": "51V", "quadrupole_coupling_size_MHz": 0.96, "highest_NQR_line_MHz": 0.206}, "Pt1": {"Vzz_1e21_V_per_m2": -3.25, "asymmetry": 0.0, "Vzz_axis": "along c"}, "Pt2": {"Vzz_1e21_V_per_m2": -9.06, "asymmetry": 0.3, "Vzz_axis": "at right angles to c"}, "Pt3": {"Vzz_1e21_V_per_m2": -9.1, "asymmetry": 0.0, "Vzz_axis": "along c"}, "Pt4": {"Vzz_1e21_V_per_m2": -6.48, "asymmetry": 0.15, "Vzz_axis": "at right angles to c"}}}, "ground_state": {"method": "r²SCAN", "program": "dft", "energy_above_hull_meV_per_atom": 12, "magnetic_order": "ferromagnetic", "kind_of_order_is_decided_in_this_method": false}, "notes_on_the_results": {"notes": ["In 10²¹ V/m², Vzz comes out as −0.36 (asymmetry 0.00) at Hf. That isn't given as a value, since it changes much with the k-points.", "By Löwdin's projections in the DFT code, Pt2's d orbitals hold 8.98 electrons, and dxy + dx²−y² − (dxz + dyz)/2 − dz² is −0.01, with z along the axis of Vzz; Pt3's d orbitals hold 8.97 electrons, and dxy + dx²−y² − (dxz + dyz)/2 − dz² is −0.01, with z along the axis of Vzz; Pt4's d orbitals hold 8.98 electrons, and dxy + dx²−y² − (dxz + dyz)/2 − dz² is +0.02, with z along the axis of Vzz. These counts move charge from anions to cations, so they compare only between sites with like neighbours, and to about 0.03 electron. A positive imbalance makes Vzz more positive, but uneven p orbitals, which aren't counted, often outweigh it.", "The gradient at Pt1, Pt2, Pt3 and Pt4 is what is left of large parts that cancel.", "At V, a coarser mesh of k-points may change the gradient by up to a quarter, or by 0.04 × 10²¹ V/m² where it is small.", "We haven't compared a gradient at Pt1, Pt2, Pt3 and Pt4 with measurement, so the known error doesn't cover it.", "The remaining notes are on the crystal's structure and ground state.", "The magnetic order is undecided, since the lowest states are too close to rank with confidence."]}, "run_times": {"this_property": ["r²SCAN single point with electric field gradients (12 atoms, 1,014 k-points, spin-polarised): 92 s on 16 vCPUs (Intel Xeon).", "r²SCAN single point with electric field gradients on a coarser k-mesh as a check (12 atoms, 486 k-points, spin-polarised): 3.3 min on 4 vCPUs (Intel Xeon).", "r²SCAN single point (12 atoms, 648 k-points, spin-polarised): 37 s on 16 vCPUs (AMD EPYC).", "Together these used 48 vCPU-minutes."]}}